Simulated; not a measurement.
{"material": "amorphous Si₄₅N₂₁C₁₈H₁₆ at 2.093 g/cm³", "nominal_atomic_percent": {"C": 18.0, "H": 16.0, "N": 21.0, "Si": 45.0}, "how_its_cells_were_made": "Learned potentials (NEPs) cooled 6 melts of about 113 atoms (starting temperature 3300 to 4000 K) at 7.2 to 30 K/ps, at the stated density. Of several coolings of each, the amorphous one of lowest energy was annealed by the learned potential PET-MAD. The amorphous ones were 6 from the NEP fitted to PBEsol. VASP, in r²SCAN+rVV10 without spin, then relaxed each glass's atoms at 0 K. Springs hindered gas molecules from forming while it was hot. The density is an input. So fast a quench leaves far more dangling bonds than a real film has, and the composition may really crystallise or unmix.", "cell": "Number 6 of 6. One cell's values scatter about the glass's.", "atoms_in_the_cell": {"C": 20, "H": 18, "N": 24, "Si": 51}, "structure": {"method": "A learned potential's quench, last relaxed in r²SCAN+rVV10 by our DFT code.", "cubic_cell_side_angstrom": 11.716, "positions_angstrom": {"C": [[9.8, 1.97, 6.26], [8.42, 11.28, 6.89], [9.38, 4.55, 7.92], [4.61, 7.21, 0.3], [2.46, 5.62, 1.44], [1.95, 8.57, 0.45], [9.93, 3.29, 3.52], [11.5, 8.53, 10.02], [9.18, 5.16, 1.25], [1.1, 1.45, 11.05], [8.87, 10.49, 9.85], [11.02, 11.65, 8.58], [10.94, 9.45, 3.13], [9.03, 0.17, 3.87], [1.8, 10.0, 4.84], [8.45, 8.75, 5.33], [2.15, 6.35, 10.14], [9.28, 6.56, 3.85], [8.31, 3.63, 10.64], [11.55, 8.02, 5.48]], "H": [[7.54, 0.98, 11.06], [10.03, 8.99, 7.79], [5.2, 4.23, 7.14], [1.43, 8.8, 1.39], [1.66, 6.17, 6.27], [0.09, 3.25, 7.47], [2.26, 4.93, 4.14], [4.43, 11.05, 5.29], [6.89, 1.96, 6.46], [2.11, 11.63, 1.42], [1.85, 1.09, 8.38], [6.65, 10.82, 4.77], [6.8, 0.12, 2.23], [7.33, 3.95, 2.91], [3.96, 10.89, 11.49], [5.66, 8.47, 6.9], [0.94, 2.92, 3.28], [4.16, 8.9, 4.55]], "N": [[11.65, 6.34, 8.15], [6.92, 8.86, 11.29], [1.72, 10.47, 9.65], [11.66, 10.56, 0.36], [7.02, 7.21, 1.93], [4.52, 10.06, 11.65], [6.91, 5.98, 11.09], [11.7, 5.45, 2.91], [11.14, 11.09, 5.57], [10.05, 1.54, 10.91], [9.62, 6.24, 10.26], [8.44, 1.66, 8.68], [6.03, 10.22, 8.86], [3.43, 9.69, 7.28], [8.47, 1.99, 1.49], [9.6, 8.46, 0.43], [2.13, 7.47, 3.52], [11.65, 6.46, 0.35], [11.37, 3.39, 0.99], [11.6, 4.12, 9.99], [4.59, 8.27, 9.45], [11.51, 0.75, 2.43], [8.89, 10.73, 1.15], [11.05, 4.99, 5.7]], "Si": [[6.43, 7.33, 0.28], [9.47, 1.85, 4.52], [8.58, 6.58, 2.19], [9.55, 0.58, 9.59], [10.48, 9.84, 9.1], [11.09, 5.12, 1.29], [1.67, 6.71, 0.25], [10.5, 5.07, 4.08], [3.75, 8.77, 0.86], [11.45, 2.53, 2.52], [0.19, 6.38, 6.41], [6.32, 4.55, 8.08], [0.53, 9.79, 6.11], [1.73, 5.78, 3.04], [7.71, 10.21, 8.36], [2.66, 2.78, 10.98], [4.9, 9.13, 8.0], [8.21, 3.39, 8.91], [3.37, 10.04, 5.55], [11.38, 2.69, 11.08], [1.63, 4.5, 10.06], [8.41, 9.68, 11.51], [4.9, 3.38, 0.11], [8.26, 0.33, 2.11], [7.7, 6.89, 4.91], [5.54, 9.44, 10.39], [0.75, 0.28, 0.93], [3.78, 8.06, 3.18], [4.06, 6.78, 10.22], [5.75, 6.58, 3.11], [10.54, 7.4, 11.13], [10.04, 8.24, 4.43], [8.07, 10.63, 5.17], [10.32, 0.18, 6.84], [10.55, 3.66, 6.79], [10.57, 5.3, 9.12], [1.04, 0.38, 9.4], [10.39, 9.79, 1.35], [5.61, 5.04, 10.25], [8.6, 3.56, 2.22], [8.48, 5.26, 11.2], [10.87, 11.25, 3.77], [8.11, 1.36, 7.04], [8.08, 5.85, 7.16], [1.02, 7.42, 9.03], [8.46, 8.27, 7.19], [1.89, 9.47, 8.14], [4.24, 5.49, 1.24], [8.46, 2.08, 11.48], [0.97, 8.63, 4.05], [0.95, 9.59, 11.0]]}}, "density": {"method": "It's an input.", "g_per_cm3": 2.09}, "pressure": {"method": "The static pressure at that density, in r²SCAN+rVV10 by our DFT code.", "known_error": "It was within 1.5 GPa of VASP's in 19 films. It depends on the quench, and isn't a prediction of a deposited film's stress.", "gpa": -4.3}, "thermal_conductivity": {"method": "Calculated by the harmonic theory of Allen and Feldman, in r²SCAN+rVV10 without spin, by our plane-wave PAW DFT code. That relaxed the cell's atoms again at its volume, to 0.003 eV/Å, and found its force constants by perturbation theory, at 500 eV and the k-point (¼, ¼, ¼). They were interpolated to 4×4×4 wavevectors. The long-ranged forces of the Born charges are left out in this cell, where the filled and empty levels at that k-point, which may be a defect's, lie within 0.5 eV, and the levels there are smeared by 0.05 eV. A mode's diffusivity sums its couplings to the others by the heat flux, and we gave that sum's delta function a Gaussian's standard deviation of 1.6 meV, which is four spacings of the lower half of the modes. The modes have Bose–Einstein statistics, and the structure is frozen at every temperature. Anharmonicity, the long free paths of sound waves, any electrons' heat and a film's interfaces are left out.", "known_error": "It failed its check, and can read far too low. For 17 films of silicon nitride, silicon and carbon at room temperature, it gave a median 0.7 of the measured value, and 0.4 to 1.0 for eight in ten. It told them apart no better than one constant does. Hydrogenated silicon came out at a third of the measured value, and a bulk diamond-like carbon at under a tenth. Three carbon films read 0.8 to 1.5 at room temperature, and 0.4 to 0.9 at 100 K.", "cautions": ["Some of these results are doubtful; see the notes after them."], "at_300_k_w_per_m_k": 0.766, "along_x_y_and_z_at_300_k_w_per_m_k": [0.596, 0.84, 0.862], "by_temperature_w_per_m_k": {"100 K": 0.34, "150 K": 0.508, "200 K": 0.625, "250 K": 0.707, "300 K": 0.766, "400 K": 0.841, "500 K": 0.884, "600 K": 0.91}, "notes_on_the_results": {"cautions": ["In this cell, halving or doubling the Gaussian changes the value at 100 K by 13%."]}}, "notes_on_the_results": {"remarks": ["The cells that count have small voids, as 2% of their volume lies over 2.5 Å from any atom."]}, "run_times": ["r²SCAN+rVV10 relaxation, perturbation theory and Allen–Feldman sums in our DFT code (113 atoms): 692 s on 16 vCPUs (AMD EPYC)."]}